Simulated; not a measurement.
{"formula": "TlNiNpS3", "space_group": "P2_1/m", "property": "electric field gradients and quadrupole couplings", "method": {"name": "r²SCAN", "program": "our DFT code", "known_error": "In our tests on 74 crystals, none a known magnet or with a U, 83 quadrupole couplings lay typically 10% from the measured ones, but small ones can be far off, and in four salts with nearly degenerate d orbitals Fe's Mössbauer splittings were mostly 1.6 to 3 times too large."}, "notes": ["The gradients are for atoms at rest. Vzz is the tensor's principal value of largest size. A coupling is the size of eQVzz/h, for the isotope's tabulated quadrupole moment Q (Stone, IAEA, INDC(NDS)-0833, 2021). A site's number counts its element's sites in the structure's order.", "Spin–orbit coupling is left out, which can move the gradients at and beside Tl and Np. In our tests it moved some heavy elements' by next to nothing, and Bi's in Bi₂Se₃ by over half.", "The gradient at Ni is less sure than the known error says. In our repeats of gradients over 0.3 × 10²¹ V/m² that passed our other checks, our DFT code's and VASP's sizes differed by over a quarter at 17 of 48 sites of Ni and 12 of 44 of Ir, against 4% of all others.", "We haven't compared a gradient at Tl with measurement, so the known error doesn't cover it.", "The gradients are those of the magnetic state, whose order, uneven filling of the orbitals or slight distortion can give a site a gradient or an asymmetry that the structure's symmetry forbids. Where it makes a site's atoms differ, the largest is given. An NQR line leaves out the hyperfine field of that order, which would split it.", "The remaining notes are on the crystal's structure and ground state.", "A partly filled 5f shell has several states in r²SCAN, and a calculation can end in one that is up to 0.1 eV per atom above the lowest, with another gap and another ranking of the magnetic orders.", "The ground state's moments on neptunium are the spins alone, without the orbital moments that spin–orbit coupling brings. The real moments on neptunium, and their order, may be quite different, or they may vanish.", "r²SCAN puts the filled 5f levels of neptunium too high and the empty ones too low, which can close a gap.", "Without a U, r²SCAN can turn an insulating sulfide or selenide with moments into a metal, as r²SCAN did GaV₄S₈ in our tests, though most such metals had no gap in HSE06 either.", "r²SCAN can give a metal moments that are too large, or that the real one lacks, and can choose the wrong order."], "caution": "Some of these results are doubtful; see the notes after them.", "values": {"sites": {"Tl": {"Vzz_1e21_V_per_m2": -3.35, "asymmetry": 0.57}, "Ni": {"Vzz_1e21_V_per_m2": -5.4, "asymmetry": 0.45, "isotope": "61Ni", "quadrupole_coupling_size_MHz": 21.1, "highest_NQR_line_MHz": 10.9}, "Np": {"Vzz_1e21_V_per_m2": null}, "S1": {"Vzz_1e21_V_per_m2": 6.02, "asymmetry": 0.29, "Vzz_axis": "towards a neighbouring Ni", "isotope": "33S", "quadrupole_coupling_size_MHz": 10.1, "highest_NQR_line_MHz": 5.12}, "S2": {"Vzz_1e21_V_per_m2": 1.16, "asymmetry": 0.01, "Vzz_axis": "at 88° to its shortest bond (to Np)", "isotope": "33S", "quadrupole_coupling_size_MHz": 1.94, "highest_NQR_line_MHz": 0.97}, "S3": {"Vzz_1e21_V_per_m2": -4.58, "asymmetry": 0.64, "Vzz_axis": "at 72° to its shortest bond (to Ni)", "isotope": "33S", "quadrupole_coupling_size_MHz": 7.69, "highest_NQR_line_MHz": 4.1}}}, "structure": {"cell": {"a": 8.848, "b": 3.98, "c": 8.956, "beta": 106.46}, "sites": [["Tl", "2e", 0.1891, 0.25, 0.2259], ["Ni", "2e", 0.0794, 0.25, 0.5885], ["Np", "2e", 0.6741, 0.25, 0.163], ["S", "2e", 0.1216, 0.25, 0.8524], ["S", "2e", 0.5472, 0.25, 0.8441], ["S", "2e", 0.8176, 0.25, 0.4677]], "relaxed_in": "r²SCAN", "starting_structure": "a calculated one from the Alexandria database"}, "ground_state": {"method": "r²SCAN", "program": "our DFT code", "energy_above_hull_meV_per_atom": 31, "magnetic_order": "antiferromagnetic", "kind_of_order_is_decided_in_this_method": false}, "notes_on_the_results": {"notes": ["In 10²¹ V/m², Vzz comes out as +17.1 (asymmetry 0.39) at Np. That isn't given as a value, since the f shell may be partly filled, and this calculation can't be relied on for which of its orbitals are filled.", "By Löwdin's projections, S1's p orbital along the axis of Vzz holds 1.49 electrons, and the two across it 1.56 each on average; S2's p orbital along the axis of Vzz holds 1.51 electrons, and the two across it 1.54 each on average; S3's p orbital along the axis of Vzz holds 1.57 electrons, and the two across it 1.55 each on average. These counts move charge from anions to cations, so they compare only between sites with like neighbours, and to about 0.03 electron. In our tests an imbalance of under 0.2 electron followed the gradient poorly.", "At Tl and Ni, a coarser mesh of k-points may change the gradient by up to a quarter, or by 0.04 × 10²¹ V/m² where it is small.", "The remaining notes are on the crystal's structure and ground state.", "The magnetic order is undecided, since the lowest states are too close to rank with confidence.", "Spin–orbit coupling takes the ground state's density of states at the Fermi level from 0.20 to 0.26 per eV per atom."]}, "run_times": {"this_property": ["Our DFT code, r²SCAN single point with electric field gradients, with its SCF unconverged, 2 runs (24 atoms, 320 k-points, spin-polarised): 20 to 28 min each on 16 vCPUs (Intel Xeon).", "Our DFT code, r²SCAN single point with electric field gradients (24 atoms, 320 k-points, spin-polarised): 25 min on 32 vCPUs (Intel Xeon).", "Our DFT code, r²SCAN single point with electric field gradients (24 atoms, 162 k-points, spin-polarised): 29 min on 16 vCPUs (Intel Xeon).", "Our DFT code, r²SCAN single point (24 atoms, 162 k-points, spin-polarised): 14 min on 16 vCPUs (AMD EPYC).", "Together these used 38 vCPU-hours."]}}